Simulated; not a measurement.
{"formula": "Dy5CoSb2", "space_group": "Pnma", "property": "magnetic ground state among collinear orders", "method": {"name": "r²SCAN+rVV10", "program": "our DFT code", "known_error": "On metals of V to Ni other than oxides and halides in our tests, it told rightly whether a magnet has a net moment or is an antiferromagnet in 82 of 96, made strong magnets' net moments 14% too large on average, and gave moments to 13 of 22 that have no magnetic order. Its competing phases and elements may have used any of our builds. Put on one zero, their energies agreed within 0.13 meV per atom in nine of ten, but about one magnetic run in fifty ended in another state."}, "notes": ["The moments are spins alone, and a site's is that within a sphere whose radius is about 0.4 of its atom's shortest bond.", "A label such as Dy1 counts that element's sites, in the structure's order.", "Dy is calculated as trivalent, with its 4f electrons held in the core, so their moment and levels are left out. Its PAW file is pslibrary's, regenerated with an added f projector that was set by agreement with VASP.", "Plain r²SCAN's moments in the antiferromagnetic metals that we tested were about right where the measured ones are large, but 1 to 2 μB too high where those are about 2 μB or less. Plain r²SCAN also gives moments, small or large, to many metals that have no magnetic order.", "The runs with spin–orbit coupling and without it were VASP's, in r²SCAN, since our DFT code can't add it with our PAW files that hold 4f electrons in the core."], "caution": "Some of these results are doubtful; see the notes after them.", "structure": {"cell": {"a": 12.067, "b": 8.692, "c": 7.832}, "sites": [["Dy", "4c", 0.002, 0.25, 0.0456], ["Dy", "4c", 0.1946, 0.25, 0.6247], ["Dy", "4c", 0.2966, 0.25, 0.1556], ["Dy", "8d", 0.0647, 0.5352, 0.3215], ["Co", "4c", 0.0103, 0.25, 0.4345], ["Sb", "8d", 0.1728, 0.0077, 0.9297]], "relaxed_in": "r²SCAN+rVV10", "starting_structure": "a calculated one from the Materials Project"}, "values": {"magnetic_order_without_4f_moments": "antiferromagnetic", "kind_of_order_is_decided_in_this_method": false, "net_moment_without_4f_moments_μB_per_formula_unit": 0.0, "site_moments_without_4f_moments_μB": {"Dy1": [0.06, -0.06], "Dy3": [0.07, -0.07], "Co": [0.69, -0.69]}, "list_of_orders": [{"order": "the ground state's order (spins opposed in all of the Co–Co pairs at 4.48 Å and all at 6.69 Å)", "energy_meV_per_magnetic_atom": -1.0}, {"order": "parallel spins on Co", "energy_meV_per_magnetic_atom": 0}, {"order": "spins opposed in all of the Co–Co pairs at 4.48 Å and half at 6.69 Å", "energy_meV_per_magnetic_atom": 2.9}, {"order": "spins opposed in all of the Co–Co pairs at 4.48 Å and none at 6.69 Å (0.6 μB on Co)", "energy_meV_per_magnetic_atom": 4.9}]}, "ground_state": {"method": "r²SCAN+rVV10", "program": "our DFT code", "energy_above_hull_meV_per_atom": 0}, "notes_on_the_results": {"notes": ["By their coarse meshes of k-points, the list's energies can be several meV off.", "The magnetic order is undecided, since the lowest states are too close to rank with confidence. The values are for one of them. Spins are opposed in all of the Co–Co pairs at 4.47 Å. The spins form alternating (110) layers, 3.5 Å apart.", "This is the lowest state found from ten collinear starts. The list's distances and energies, per Co, are from rougher runs with fewer k-points, on the structure relaxed from parallel spins. With the two compared states relaxed and with the full k-points, this state lies 2.1 meV per Co below the state whose large Co spins are parallel. The list leaves out further states, from +5.5 up.", "Its bands and formation energy have no values with spin–orbit coupling, since the run with it ended with other moments than the run without, which may or may not be the coupling's doing.", "The sizes of their spin moments in μB with the coupling, and in brackets without it, are: Co 0.03 (0.64)."]}}